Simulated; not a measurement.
{"formula": "PbO", "space_group": "P4/nmm", "property": "point defect", "of": {"defect": "S on O's site"}, "method": {"name": "DD-RSH-CAM supercell at one k-point, with the atoms relaxed from where r²SCAN+rVV10 left them after a search in PBEsol, and corrected for its size, with r²SCAN+rVV10's changes of energy in a larger supercell of 100 atoms", "program": "VASP 6.6.1, with our DFT code for the band gap and the permittivities, and pydefect 0.10.1 for the correction", "known_error": "This sort of defect wasn't checked systematically, but donors' levels deeper than 0.1 eV were 0.4 eV from measured ones on average, and anion vacancies' 0.2 eV; those tests had no larger supercell and no relaxation in the hybrid."}, "notes": ["Charges from +2 to −2 were calculated, in a supercell of 48 atoms whose images lie 10.2 Å apart. There, at one mean-value k-point, away from Γ, VASP relaxed 16 defect structures with PBEsol, and then, with r²SCAN+rVV10, the best at each charge that the defect held. A relaxation stops, often at its first step in the second functional, once it is predicted to gain under 4 meV more in the first or 8 meV in the second, and that gain is counted. One that runs out of steps may have up to 50 meV left. The size correction (after Kumagai and Oba) uses a static permittivity of 8.5 to 19.5 by axis.", "An electron that might trap itself beside it wasn't sought. Only the nearest neighbours are listed, so longer bonds may be left out.", "In our tests on nine oxides of Zn, Cd or main-group metals, DD-RSH-CAM's gap was always wider than the measured one, by 0.7 eV on average. So this gap may be too wide, and levels may lie nearer one edge or both than is given.", "The remaining notes are on the crystal's structure and ground state.", "The gap in r²SCAN+rVV10 is typically 20 to 30% too narrow, by our tests."], "values": {"host_band_gap_eV": 2.37, "stable_charges": [2, 0], "further_charges_may_be_stable": true, "transition_levels": [{"charges": "+2/0", "above_valence_band_eV": 0.7, "below_conduction_band_eV": 1.67}]}, "structure": {"origin_choice": 2, "cell": {"a": 3.979, "c": 5.012}, "sites": [["Pb", "2c", 0.25, 0.25, 0.2363], ["O", "2a", 0.75, 0.25, 0]], "relaxed_in": "r²SCAN+rVV10", "starting_structure": "a measured one from the Crystallography Open Database"}, "ground_state": {"method": "r²SCAN+rVV10", "program": "our DFT code", "energy_above_hull_meV_per_atom": 0, "magnetic_order": "none"}, "notes_on_the_results": {"notes": ["VASP then relaxed the perfect cell and two of the defect's structures in DD-RSH-CAM, on the same lattice but without dispersion forces. The perfect cell's atoms moved by up to 0.04 Å, which gained 0.32 eV, and the defect's structures were given the same moves beforehand. The valence-band top is the perfect cell's highest level, moved by r²SCAN's step from its k-point to the true top. The gap of 2.37 eV is DD-RSH-CAM's by our DFT code on r²SCAN's structure, plus the 0.16 eV by which relaxing widened it at the cell's k-point. These values leave out spin–orbit coupling, which narrows the ground state's gap by 0.05 eV. DD-RSH-CAM's share of exact exchange falls from 100% at short range to 17% at long range, which is the inverse of the crystal's electronic permittivity, and is half way between at 0.4 Å.", "With r²SCAN+rVV10, VASP also relaxed the states that are stable or nearly so in a larger supercell, of 100 atoms whose images lie 12.9 Å apart, and corrected them likewise. That changed their energies by −0.34 eV at +2 and +0.09 eV at 0. DD-RSH-CAM wasn't run in that cell, and its energies at those charges are given the same changes. A still larger cell might move a level by up to as much again, either way.", "As the Fermi level rises through the gap, the defect's charge goes from +2 to 0. (+2/0) lies 0.70 eV above the valence-band top and 1.67 eV below the conduction-band bottom. It takes more than one electron at once, and there the charge +1 lies at most 0.70 eV higher (which is what a free hole adds to the charge of 0), so the size of any negative U isn't known. No negative state was found to be stable in the gap.", "Counting from the valence-band top, the study from r²SCAN+rVV10's energies, in HSE06's gap of 1.9 eV, has (+2/0) at 0.21 eV. That puts (+2/0) 1.68 eV below HSE06's conduction-band bottom.", "At a charge of 0, it has 4 Pb at 2.61 to 2.69 Å and 4 O at 3.03 to 3.09 Å, where O had 4 Pb at 2.30 Å and 4 O at 2.81 Å, and lies 0.9 Å off the site. At a charge of +2, it has 1 O at 1.64 Å, where O had 4 Pb at 2.30 Å (of which 4 Pb are now 2.63 to 2.81 Å away), and lies 0.5 Å off the site, and one O atom has moved 0.8 Å towards the defect's site.", "The defect's own relaxation in DD-RSH-CAM gained 0.10 eV at +2 and 0.05 eV at 0."]}, "run_times": {"this_property": ["Our DFT code, r²SCAN DFPT permittivity and Born charges with their ground state (4 atoms, 192 k-points, further k-points of its own for the field's response): 17 s on 4 vCPUs (Intel Xeon Platinum 8259CL).", "Our DFT code, RPA@r²SCAN dielectric matrix at one q-point with its ground state (4 atoms, 4 k-points, 712 empty bands, 150 eV screening cutoff): 4 s on 4 vCPUs (AMD EPYC).", "Our DFT code, DD-RSH-CAM single point (4 atoms, 216 k-points): 20 s on 16 vCPUs (AMD EPYC).", "Our DFT code, DD-RSH-CAM's screened stand-in single point with band energies (4 atoms, 216 k-points, bands at 1 k-point): 31 s on 16 vCPUs (AMD EPYC).", "Our DFT code, r²SCAN single point, 2 runs (4 atoms): 4 s (108 k-points) and 4 s (490 k-points) on 4 vCPUs (Intel Xeon).", "Our DFT code, r²SCAN single point with band energies, 3 runs (4 atoms): from 3 s (108 k-points, bands at 89 k-points) to 5 s (216 k-points, bands at 4 k-points) on 4 vCPUs, summing to 12 s.", "Our DFT code, HSE06 single point with band energies (4 atoms, 108 k-points, bands at 1 k-point): 11 s on 16 vCPUs (AMD EPYC).", "Our DFT code, r²SCAN DFPT Γ-point phonons, permittivity and Born charges with their ground state (4 atoms, 192 k-points, further k-points of its own for the field's response): 22 s on 4 vCPUs (AMD EPYC).", "pydefect, finite-size charge corrections, 16 runs: 2 to 4 s each on 4 vCPUs (AMD EPYC), summing to 42 s.", "Its runs, timed or not, include those on the perfect crystal, and the semilocal search for the defect's structures."]}}